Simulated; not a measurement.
{"formula": "GeNb2Te4", "space_group": "P2_1/c", "property": "point defect", "of": {"defect": "Se on Te's site", "site": ["Te", "4e", 0.3733, 0.7387, 0.1185]}, "method": {"name": "r²SCAN+rVV10 supercell at one k-point, searched from several starting structures in PBEsol, corrected for its size, and set against HSE06's band edges", "program": "VASP 6.6.1, with our DFT code for the band edges and the permittivity, and pydefect 0.10.1 for the correction", "known_error": "This sort of defect wasn't checked systematically, but donors' levels deeper than 0.1 eV were 0.4 eV from measured ones on average, and anion vacancies' 0.6 eV; formation energies were 0.5 eV off for Schottky and Frenkel pairs, nearly all in halides, and a like calculation of neutral oxygen vacancies was 0.8 eV off; those tests had no host whose gap r²SCAN closes."}, "notes": ["An electron that might trap itself beside it wasn't sought. Only the nearest neighbours are listed, so longer bonds may be left out."], "caution": "Some of these results are doubtful; see the notes after them.", "structure": {"cell": {"a": 6.483, "b": 7.947, "c": 15.053, "beta": 107.4}, "sites": [["Ge", "4e", 0.25, 0.1253, 0.2495], ["Nb", "4e", 0.144, 0.715, 0.7499], ["Nb", "4e", 0.3558, 0.0344, 0.7503], ["Te", "4e", 0.0564, 0.011, 0.3813], ["Te", "4e", 0.1266, 0.5112, 0.3819], ["Te", "4e", 0.3733, 0.7387, 0.1185], ["Te", "4e", 0.4447, 0.241, 0.1182]], "relaxed_in": "r²SCAN+rVV10", "starting_structure": "a calculated one from the Materials Project"}, "values": {"host_band_gap_eV": 0.24, "stable_charges": [0], "transition_levels": [], "formation_energy_with_fermi_level_at_valence_band_top_eV": {"0": 0.09}, "formation_energy_with_fermi_level_in_mid_gap_eV": 0.09, "growth_for_these_energies": {"favours_the_defect": "most", "chemical_potentials_from_elements_at_0_K_eV": {"Se": -0.69, "Te": -0.14}, "in_equilibrium_with": ["elemental Ge", "solid NbSe₂ from the Materials Project"]}}, "ground_state": {"method": "r²SCAN+rVV10", "program": "our DFT code", "energy_above_hull_meV_per_atom": 0, "magnetic_order": "none"}, "notes_on_the_results": {"notes": ["Charges from +2 to −2 were calculated, in a supercell of 56 atoms whose images lie 10.3 Å apart. There, at one mean-value k-point, away from Γ, VASP relaxed 17 defect structures with PBEsol, and then, with r²SCAN+rVV10, the best at each charge that the defect held. A relaxation stops, often at its first step in the second functional, once it is predicted to gain under 4 meV more in the first or 8 meV in the second, and that gain is counted. One that runs out of steps may have up to 50 meV left. The size correction (after Kumagai and Oba) uses a static permittivity of 10 to 24 by axis, from our DFT code's perturbation theory with r²SCAN. That functional gives this crystal a direct gap of only 0.33 eV, so the permittivity is a rough one, from a coarse k-mesh that avoids the points of high symmetry. Of three sites it is on the one that is lowest at a charge of 0, by 0.00 and 0.00 eV in PBEsol. Its other charges were started only there, and on another site its levels may differ. Of the four sites that Te has, only three were calculated.", "Aligned by the mean electrostatic potential, HSE06's valence-band top lies 0.07 eV below r²SCAN+rVV10's, and its conduction-band bottom 0.06 eV above r²SCAN+rVV10's, whose gap is 0.10 eV with the supercell's settings. Spin–orbit coupling is left out, and may narrow that gap by up to a few tenths of an eV. Unless it is said below, a deep level stays put while those edges move, so its depth changes by that edge's shift.", "The defect is neutral at every Fermi level, with no level in the gap.", "At a charge of 0, it has 3 Nb at 2.64 to 2.79 Å, 1 Ge at 2.66 Å and 1 Te at 3.23 Å, where Te had 1 Ge at 2.80 Å, 3 Nb at 2.83 to 2.97 Å and 1 Te at 3.32 Å.", "The remaining notes are on the crystal's structure and ground state.", "The ground state's band edges weren't searched for again with spin–orbit coupling, so its gap with that may be too wide.", "In r²SCAN+rVV10, a gap as narrow as this crystal's is often half the real one, or less."]}, "run_times": {"this_property": ["Our DFT code, r²SCAN single point, 2 runs (28 atoms): 11 s (18 k-points) and 24 s (60 k-points) on 16 vCPUs.", "Our DFT code, r²SCAN single point with band energies, 2 runs (28 atoms, 36 k-points): 84 s (bands at 14 k-points) and 2.0 min (bands at 92 k-points) on 4 vCPUs (Intel Xeon).", "Our DFT code, HSE06 single point with band energies, 2 runs (28 atoms, 16 k-points): 5.4 min (bands at 1 k-point) and 6.4 min (bands at 5 k-points) on 32 vCPUs (AMD EPYC).", "Our DFT code, HSE06 single point (28 atoms, 16 k-points): 6.3 min on 32 vCPUs (AMD EPYC).", "Our DFT code, r²SCAN single point with band energies (28 atoms, 30 k-points, bands at 4 k-points): 15 s on 16 vCPUs (AMD EPYC).", "Our DFT code, r²SCAN DFPT permittivity and Born charges with their ground state (28 atoms, 18 k-points): 22 min on 16 vCPUs (AMD EPYC).", "Our DFT code, r²SCAN DFPT Γ-point phonons with their ground state (28 atoms, 18 k-points): 3.6 h on 16 vCPUs (AMD EPYC).", "pydefect, finite-size charge corrections, 12 runs: 2 to 3 s each on 4 vCPUs (AMD EPYC), summing to 26 s.", "Its runs, timed or not, include those on the perfect crystal, and any on an element, but not those behind its hull of competing phases."]}}